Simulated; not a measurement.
{"film": "amorphous Ga–Zn oxide (Ga:Zn = 2:1)", "defect": "one Cl in place of an O", "method": "Plane-wave PAW DFT in our DFT code, at the one k-point (¼, ¼, ¼) and at the film's own fixed lattice. r²SCAN found the structures, with the middle of a smooth cutoff at 330 eV in the searches and then at 540 eV. HSE06, DD-PBE0 and HISS are single points at those structures, at 510 eV. DD-PBE0 has 1/ε∞ = 0.313 of exact exchange, by the film's calculated ε∞, and HISS is a double range-separated hybrid. An even number of electrons was relaxed without spin, and then tested for a lower magnetic state in r²SCAN, but not in the hybrids. \"HSE06, relaxed\" is no single point, but has each structure converged again in HSE06. At each charge DFT relaxed starting structures about the site. Where a first round of those gave a form of the wanted sort, with an even number of electrons, a learned potential proposed more. The lowest form of that sort was taken, which needn't be the lowest in the cell. Where hops were searched, it then settled, step by step, into any lower minimum that it reaches with its charge kept, either over less than 0.2 eV or, if that minimum is no hop away, by a way no higher than its lowest hop. The film wasn't annealed about it. At +1 it's the ion Cl⁻ at the chosen O's site, or within 2.5 Å of it. At −1, r²SCAN searched for a form that traps two further electrons on metals, of which one lies within 4.2 Å of that site or of the ion. Where there is none, or the level (+1/−1) lies over the conduction edge, it's a shallow donor as far as this search shows, and any such trap is at most metastable. Its starts had the ion at or beside its site, so that form and level are for an ion that has had no time to diffuse away. Parting into a neutral vacancy and a distant ion is often lower, and is estimated apart, where both were calculated. That adds the vacancy's formation energy to that of the added ion that is its cell's lowest in r²SCAN, with no interaction or barrier. Charge 0 wasn't searched, since all three traps of one electron that we tested gave it to the band in a larger cell. A formation energy has the Fermi level at the same method's conduction edge, counts Cl from ½Cl₂ and O from ½O₂ at rest, and has Kumagai and Oba's correction for a charge's images. A level (q/q′) is the Fermi level at which those charges' lowest forms tie. Unless they say otherwise, levels are counted from the same method's conduction edge in the perfect cell, with its atoms at rest, so a positive one is in the band. The valence edge is that cell's highest filled level, and a level under it means that the holes would rather be in the band. Two charges' forms may lie at different places, and what is calculated from both then includes the energy of that move. A site that has no such form, as one that traps nothing, has no value. Two sites that lead to one form count once. Each quantity is over the sites that have it in all the methods shown, if there are at least four, and a method that lacks over a fifth of its sites isn't shown. Any groups are by the metals about the defect's anion, or for a level or a filling about the O that was taken out.", "film's_making": "The film is modelled by 8 cubic, periodic and stoichiometric cells of 168 atoms, with no surface and no hydrogen of their own. A learned potential cooled each from a melt, at 10 K/ps from 1,900 to 700 K, at no pressure. r²SCAN relaxed the cells to zero pressure, though a cube keeps a shear stress of about 1 GPa, and aged them: it put a vacancy (neutral, and +2) or a proton at each O, or a hydride beside each metal atom, relaxed, undid that and relaxed again, and kept any form that was over 0.04 eV lower with no O–O or metal–metal bond. A wider search can still find lower ones. A sputtered or ALD film isn't made so, and its structure may differ.", "known_errors": {"levels": "At 30 sites of ten such defects in three compositions, r²SCAN's search was repeated with up to twice the starts and other random shakes. Of their 55 forms, 51 kept their energy within 0.05 eV. The other four differed by 0.3 to 0.5 eV (20 to 35% of r²SCAN's mean gap), two each way, so a search can miss a lower form. The two that fell were among the five traps beside F or Cl, so the level (+1/−1) may well be too high, there by 0.15 eV. In cells four times as large, relaxed again in r²SCAN at the lower cutoff and with no new search, 55 formation energies moved by 0.13 eV, and 39 levels by 0.12 (root mean squares; both about 9% of that gap). Those of charged added O, of two holes and of two trapped electrons moved by up to 0.5. At the same structures, 16 r²SCAN levels differed in VASP by 0.04 eV, and 47 formation energies by 0.08 (root mean squares; 3 and 6% of that gap). At 15 sites this defect's formation energy at +1 was higher there, by 0.13 eV (9%) on average, for a reason that we haven't traced. From each method's conduction edge, 27 two-electron levels of added O, and of N, F or Cl in an O's place, lay on average 0.60 eV higher in r²SCAN than in the RPA with G₀W₀'s edge, and 0.42 higher in HSE06 (20 and 14% of G₀W₀'s gap). DD-PBE0's and HISS's differed from the RPA's by 2 and 4% of it (root mean squares)."}, "lab_check": {"levels": "No energy or level of this defect in an amorphous film was compared with a measurement, so those and their trends with composition are unchecked. In crystals, the enthalpies of making ZnCl₂, GaCl₃ and InCl₃ from their metals' oxides and Cl₂, with O₂ given off, were compared with measured ones, at 298 K and with r²SCAN's harmonic modes. HSE06's were 0.06 eV off for each Cl (a root mean square; 25% of these small enthalpies), within our bar of 0.2 eV, r²SCAN's 28%, DD-PBE0's 24% and HISS's 9%. HSE06's changes between metals were off by 12% of the measured changes, within our bar of 50%. None has dispersion, which would lower these open crystals, so errors may cancel there. HSE06's gap of amorphous InGaZnO₄ is 21% under measured ones, and DD-PBE0's and HISS's are 8 to 9% over."}, "density_g/cm³": 5.08, "sites": "8 in 8 cells, each an O that was chosen at random, apart from its cell's others", "of_which_are_in_a_lower_form_of_their_cell,_to_which_the_defect_led,_and_needn't_be_typical": 1, "of_which_had_their_hops_searched,_and_so_could_settle_lower": 8, "mean_gap_eV": {"r²SCAN": 1.85, "HSE06": 3.07, "DD-PBE0": 4.42, "HISS": 4.02, "HSE06, relaxed": 3.1}, "sites_with_a_form_from_r²SCAN's_search,_by_charge": {"+1": 8, "−1": 8}, "sites_with_both_even_charges,_by_the_stablest_at_the_conduction_edge": {"r²SCAN": {"+1": 7, "−1": 1}, "HSE06": {"+1": 7, "−1": 1}, "DD-PBE0": {"−1": 7, "+1": 1}, "HISS": {"−1": 5, "+1": 3}, "HSE06, relaxed": {"+1": 6, "−1": 1}}, "the level (+1/−1) from the conduction edge, in eV": {"sites": 7, "mean": {"r²SCAN": 0.38, "HSE06": 0.13, "DD-PBE0": -0.38, "HISS": -0.14, "HSE06, relaxed": 0.11}, "standard_deviation": {"r²SCAN": 0.34, "HSE06": 0.36, "DD-PBE0": 0.36, "HISS": 0.41, "HSE06, relaxed": 0.36}, "least": {"r²SCAN": -0.31, "HSE06": -0.58, "DD-PBE0": -1.08, "HISS": -0.88, "HSE06, relaxed": -0.6}, "most": {"r²SCAN": 0.72, "HSE06": 0.54, "DD-PBE0": 0.08, "HISS": 0.46, "HSE06, relaxed": 0.52}, "HSE06's_mean_by_the_metals": {"Ga2Zn": "0.32 at 3 sites", "Ga3": "-0.14 at 3 sites"}, "note": "At 1 of the 7 the trap is shallow in r²SCAN, and a larger cell may not hold it."}, "the formation energy at charge +1, in eV": {"sites": 8, "mean": {"r²SCAN": 2.17, "HSE06": 2.58, "DD-PBE0": 3.11, "HISS": 3.04, "HSE06, relaxed": 2.61}, "standard_deviation": {"r²SCAN": 0.56, "HSE06": 0.55, "DD-PBE0": 0.56, "HISS": 0.58, "HSE06, relaxed": 0.55}, "least": {"r²SCAN": 1.61, "HSE06": 2.0, "DD-PBE0": 2.54, "HISS": 2.49, "HSE06, relaxed": 2.02}, "most": {"r²SCAN": 3.26, "HSE06": 3.71, "DD-PBE0": 4.27, "HISS": 4.3, "HSE06, relaxed": 3.73}}, "the formation energy at charge −1, in eV": {"sites": 7, "mean": {"r²SCAN": 2.98, "HSE06": 2.9, "DD-PBE0": 2.39, "HISS": 2.81, "HSE06, relaxed": 2.88}, "standard_deviation": {"r²SCAN": 0.46, "HSE06": 0.47, "DD-PBE0": 0.5, "HISS": 0.58, "HSE06, relaxed": 0.47}, "least": {"r²SCAN": 2.56, "HSE06": 2.5, "DD-PBE0": 1.92, "HISS": 2.23, "HSE06, relaxed": 2.47}, "most": {"r²SCAN": 3.77, "HSE06": 3.73, "DD-PBE0": 3.29, "HISS": 3.86, "HSE06, relaxed": 3.72}, "note": "At 1 of the 7 the trap is shallow in r²SCAN, and a larger cell may not hold it."}, "the Fermi level at which the ion at charge +1 would take two electrons and part into a neutral vacancy and a distant ion, from the conduction edge, in eV": {"sites": 8, "mean": {"r²SCAN": 0.28, "HSE06": 0.04, "DD-PBE0": -0.48, "HISS": -0.24, "HSE06, relaxed": 0.02}, "standard_deviation": {"r²SCAN": 0.37, "HSE06": 0.37, "DD-PBE0": 0.37, "HISS": 0.39, "HSE06, relaxed": 0.37}, "least": {"r²SCAN": -0.3, "HSE06": -0.59, "DD-PBE0": -1.11, "HISS": -0.93, "HSE06, relaxed": -0.62}, "most": {"r²SCAN": 0.89, "HSE06": 0.66, "DD-PBE0": 0.17, "HISS": 0.45, "HSE06, relaxed": 0.64}, "HSE06's_mean_by_the_metals": {"Ga2Zn": "0.04 at 3 sites", "Ga3": "-0.03 at 3 sites"}}, "the energy of filling the same site's vacancy from ½Cl₂, from charge 0 to +1, with electrons at the conduction edge, in eV": {"sites": 8, "mean": {"r²SCAN": -1.95, "HSE06": -1.38, "DD-PBE0": -0.99, "HISS": -1.36, "HSE06, relaxed": -1.36}, "standard_deviation": {"r²SCAN": 0.41, "HSE06": 0.38, "DD-PBE0": 0.37, "HISS": 0.39, "HSE06, relaxed": 0.39}, "least": {"r²SCAN": -2.35, "HSE06": -1.73, "DD-PBE0": -1.32, "HISS": -1.66, "HSE06, relaxed": -1.72}, "most": {"r²SCAN": -1.23, "HSE06": -0.64, "DD-PBE0": -0.23, "HISS": -0.5, "HSE06, relaxed": -0.62}, "HSE06's_mean_by_the_metals": {"Ga2Zn": "-1.37 at 3 sites", "Ga3": "-1.16 at 3 sites"}}, "the energy of filling the same site's vacancy from ½Cl₂, from charge +2 to +1, with electrons at the conduction edge, in eV": {"sites": 7, "mean": {"r²SCAN": -2.44, "HSE06": -2.4, "DD-PBE0": -3.07, "HISS": -3.01, "HSE06, relaxed": -2.42}, "standard_deviation": {"r²SCAN": 0.2, "HSE06": 0.2, "DD-PBE0": 0.19, "HISS": 0.22, "HSE06, relaxed": 0.2}, "least": {"r²SCAN": -2.65, "HSE06": -2.63, "DD-PBE0": -3.28, "HISS": -3.37, "HSE06, relaxed": -2.66}, "most": {"r²SCAN": -2.07, "HSE06": -2.05, "DD-PBE0": -2.74, "HISS": -2.69, "HSE06, relaxed": -2.08}}}